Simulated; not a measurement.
{"formula": "Au3InGa7", "space_group": "R-3c", "property": "Bader charges", "method": {"name": "r²SCAN, with Bader's analysis of the density", "program": "our DFT code", "known_error": "In our tests on over 100 crystals, our DFT code's and VASP's mean charges of an element differed by 0.01 e in the median, and by about 0.3 e at most, in perchlorates, where our DFT code's match a calculation with all the electrons."}, "notes": ["Sites are numbered by element in the order of the structure's list, and are given only where an element's atoms differ by 0.05 e or more.", "A Bader charge is not an oxidation state: in a salt it's usually smaller, and in an alloy it also counts how the atoms share the space.", "Our own script averages the atoms' charges, and gives any maximum of the density on a bond between two like atoms of a non-metal or metalloid to those atoms.", "Electrons between the atoms, as in an electride, count as an atom's unless the density has a maximum there.", "The values leave out spin–orbit coupling."], "structure": {"cell": {"a": 8.26, "c": 21.029}, "sites": [["Au", "18e", 0.3151, 0, 0.25], ["In", "6b", 0, 0, 0], ["Ga", "6a", 0, 0, 0.25], ["Ga", "36f", 0.01, 0.2031, 0.1333]], "relaxed_in": "r²SCAN", "starting_structure": "a calculated one from the Alexandria database"}, "values": {"mean_charges_e": {"Au": -0.99, "In": 0.49, "Ga": 0.35}, "charges_of_unlike_sites_e": {"Ga1": 0.48, "Ga2": 0.33}, "mean_basin_volumes_Å3": {"Au": 23.8, "In": 22.3, "Ga": 16.2}}, "ground_state": {"method": "r²SCAN", "program": "our DFT code", "energy_above_hull_meV_per_atom": 83, "magnetic_order": "none"}, "run_times": {"this_property": ["Our DFT code, r²SCAN single point with Bader charges (22 atoms, 6×6×6 k-mesh): 33 s on 16 vCPUs (Intel Xeon)."]}}